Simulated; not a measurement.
{"formula": "CaLa2Pd4Ga3", "space_group": "P-4m2", "property": "electric field gradients and quadrupole couplings", "method": {"name": "r²SCAN", "program": "our DFT code", "known_error": "In our tests on 74 crystals, 83 quadrupole couplings of various elements lay typically 10% from the measured ones, and within 25% four times in five, though small ones can be far off."}, "notes": ["The gradients are for atoms at rest. Vzz is the tensor's principal value of largest size. A coupling is the size of eQVzz/h, for the isotope's tabulated quadrupole moment Q (Stone, IAEA, INDC(NDS)-0833, 2021). A site's number counts its element's sites in the structure's order."], "caution": "Some of these results are doubtful; see the notes after them.", "structure": {"cell": {"a": 4.318, "c": 11.282}, "sites": [["Ca", "1a", 0, 0, 0], ["La", "2g", 0, 0.5, 0.273], ["Pd", "1c", 0.5, 0.5, 0.5], ["Pd", "1d", 0, 0, 0.5], ["Pd", "2g", 0, 0.5, 0.8421], ["Ga", "1b", 0.5, 0.5, 0], ["Ga", "2g", 0, 0.5, 0.6173]], "relaxed_in": "r²SCAN", "starting_structure": "a calculated one from the Alexandria database"}, "values": {"sites": {"Ca": {"Vzz_1e21_V_per_m2": 2.83, "asymmetry": 0.0, "isotope": "43Ca", "quadrupole_coupling_size_MHz": 2.79, "highest_NQR_line_MHz": 0.598}, "La": {"Vzz_1e21_V_per_m2": -5.43, "asymmetry": 0.61, "isotope": "139La", "quadrupole_coupling_size_MHz": 27.0, "highest_NQR_line_MHz": 5.57}, "Pd1": {"Vzz_1e21_V_per_m2": 2.99, "asymmetry": 0.0, "isotope": "105Pd", "quadrupole_coupling_size_MHz": 47.7, "highest_NQR_line_MHz": 14.3}, "Pd2": {"Vzz_1e21_V_per_m2": 1.53, "asymmetry": 0.0, "isotope": "105Pd", "quadrupole_coupling_size_MHz": 24.4, "highest_NQR_line_MHz": 7.31}, "Pd3": {"Vzz_1e21_V_per_m2": 15.5, "asymmetry": 0.19, "isotope": "105Pd", "quadrupole_coupling_size_MHz": 247, "highest_NQR_line_MHz": 73.7}, "Ga1": {"Vzz_1e21_V_per_m2": -2.08, "asymmetry": 0.0, "Vzz_axis": "along c", "isotope": "69Ga", "quadrupole_coupling_size_MHz": 8.59, "highest_NQR_line_MHz": 4.29}, "Ga2": {"Vzz_1e21_V_per_m2": -1.72, "asymmetry": 0.21, "Vzz_axis": "along c (towards a neighbouring Pd)", "isotope": "69Ga", "quadrupole_coupling_size_MHz": 7.1, "highest_NQR_line_MHz": 3.57}}}, "ground_state": {"method": "r²SCAN", "program": "our DFT code", "energy_above_hull_meV_per_atom": 65, "magnetic_order": "none"}, "notes_on_the_results": {"notes": ["By Löwdin's projections, Ga1's p orbital along the axis of Vzz holds 0.86 electrons, and the two across it 0.79 each on average; Ga2's p orbital along the axis of Vzz holds 0.81 electrons, and the two across it 0.77 each on average. These counts move charge from anions to cations, so they compare only between sites with like neighbours, and to about 0.03 electron. In our tests an imbalance of under 0.2 electron followed the gradient poorly.", "The gradient at Pd1, Pd2 and Pd3 is what is left of large parts that cancel. In our repeats of gradients over 0.3 × 10²¹ V/m² that passed our other checks, our DFT code's and VASP's sizes differed by over a quarter at 3 of 36 sites of Pd and 12 of 55 of Pt.", "At Ca, La, Pd1, Pd2 and Pd3, a coarser mesh of k-points may change the gradient by up to a quarter, or by 0.04 × 10²¹ V/m² where it is small."]}, "run_times": {"this_property": ["Our DFT code, r²SCAN single point with electric field gradients, 2 runs (10 atoms): 23 s (968 k-points) and 40 s (1,960 k-points) on 16 vCPUs (Intel Xeon).", "Our DFT code, r²SCAN single point (10 atoms, 384 k-points): 46 s on 4 vCPUs (Intel Xeon).", "Together these used 20 vCPU-minutes."]}}